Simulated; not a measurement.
{"formula": "ZnGeP2", "space_group": "I-42d", "property": "the elastic constants, and the bulk, shear and Young's moduli", "method": {"name": "small strains, starting from the crystal as relaxed in SCAN", "program": "VASP 6.6.1", "run_in": "SCAN", "as_run": ["VASP strained the relaxed crystal, in SCAN."], "in_general": "The cell is strained slightly along each independent direction, its atoms are relaxed, and the elastic constants are read from the stresses, in the ground state's own method and magnetic order. The moduli are Hill's means for a dense polycrystal at 0 K. They say how a perfect crystal gives at first, and nothing of when it yields or breaks. Our DFT code, VASP or ABINIT gives the forces and stresses, and our own scripts fit the constants to them. Outside our DFT code they also relax the atoms, and they correct VASP's stress for its cutoff."}, "notes": ["VASP strained the relaxed crystal, in SCAN."], "structure": {"cell": {"a": 5.433, "c": 10.713}, "sites": [["Zn", "4a", 0, 0, 0], ["Ge", "4b", 0, 0, 0.5], ["P", "8d", 0.2528, 0.25, 0.125]], "relaxed_in": "SCAN", "starting_structure": "a measured one from the Crystallography Open Database"}, "values": {"bulk_modulus_in_GPa": 86, "shear_modulus_in_GPa": 56, "Young's_modulus_in_GPa": 137}, "notes_on_the_results": {"notes": ["Elastic constants in GPa (atoms relaxed under strains of about 1%, x along a and y in the plane of a and b): C₁₁ = 137, C₁₂ = 59.3, C₁₃ = 60.3, C₃₃ = 138, C₄₄ = 71.3, C₆₆ = 70.2.", "A polycrystal, by Hill's mean: bulk modulus 85.8 GPa, shear modulus 55.6 GPa, Young's modulus 137 GPa, Poisson's ratio 0.23."]}, "run_times": {"this_calculation": ["The learned potential PET-OMat, finite-difference Hessian to precondition DFT's relaxation, 4 runs (8 atoms): 8 to 11 s each on 4 vCPUs (Intel Xeon), summing to 35 s.", "VASP, SCAN relaxation in a fixed cell for the elastic constants, 4 runs (8 atoms, 147 k-points): from 4.1 min (3 steps) to 18 min (12 steps) on 16 vCPUs, summing to 35 min.", "Together these used 9.3 vCPU-hours."]}}